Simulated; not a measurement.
{"formula": "GaSn5Te6", "space_group": "C2/m", "property": "plasma frequency and Fermi velocity", "method": {"name": "r²SCAN+rVV10", "program": "The DFT code and BoltzTraP2 26.3.1", "known_error": "In our tests on 28 metals, its plasma frequencies missed the measured ones by 13% in the median and were mostly too high, most of all in the magnets Fe and FeSn, at 1.7 and 2.6 times the measured."}, "notes": ["BoltzTraP2 interpolated the bands from 1241 irreducible k-points. The sums over the Fermi surface are at 300 K, without spin–orbit coupling. The plasma frequency is Drude's, unscreened. All electrons are taken to have one mean free path λ, which isn't calculated. Correlations that make electrons heavier are left out."], "structure": {"cell": {"a": 7.65, "b": 13.246, "c": 7.657, "beta": 109.41}, "sites": [["Ga", "2a", 0, 0, 0], ["Sn", "2d", 0, 0.5, 0.5], ["Sn", "4g", 0, 0.3353, 0], ["Sn", "4h", 0, 0.1708, 0.5], ["Te", "4i", 0.2452, 0, 0.7521], ["Te", "8j", 0.2458, 0.164, 0.2461]], "relaxed_in": "r²SCAN+rVV10", "starting_structure": "a calculated one from the Alexandria database"}, "values": {"plasma_frequency_eV": 3.76, "rms_fermi_velocity_1e5_m_per_s": 7.44, "resistivity_times_mean_free_path_1e-16_ohm_m2": 27.5, "lowest_plasma_frequency_eV": 3.56, "highest_plasma_frequency_eV": 3.94, "resistivity_times_mean_free_path_along_best_axis_1e-16_ohm_m2": 26.0, "resistivity_times_mean_free_path_along_worst_axis_1e-16_ohm_m2": 29.8}, "ground_state": {"method": "r²SCAN+rVV10", "program": "dft", "energy_above_hull_meV_per_atom": 44, "magnetic_order": "none"}, "notes_on_the_results": {"notes": ["The plasma frequency is 3.94 eV along [10−1], 3.77 along b and 3.56 along [101], with a root mean square of 3.76. On their own k-mesh, these sums have 0.30 states per eV and atom at the Fermi level.", "The resistivity times λ is 26.0 × 10⁻¹⁶ Ω m² along [10−1], 27.1 along b and 29.8 at 2° from [101], with a harmonic mean of 27.5."]}, "run_times": {"this_property": ["r²SCAN+rVV10 single point with band energies, 7 runs (12 atoms, 5×5×5 k-mesh): from 13 s (bands at 68 k-points) to 74 s (bands at 1,241 k-points) on 16 vCPUs (AMD EPYC), summing to 3.9 min.", "BoltzTraP2, band interpolation and Boltzmann transport, 4 runs (12 atoms, 5 bands): from 4 s (68 irreducible k-points) to 9 s (1,241 irreducible k-points) on 4 vCPUs (Intel Xeon), summing to 24 s.", "Together these used 64 vCPU-minutes."]}}